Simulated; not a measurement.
{"formula": "Rh6Ga5Sn", "space_group": "Cmmm", "property": "optical response and colour of a metal", "method": {"name": "r²SCAN", "program": "dft", "known_error": "In our tests on 21 metals, its reflectance near 633 nm missed the measured one by 4 percentage points in the median, but by 19 to 28 in copper, TiN and AuAl₂, and in an earlier test by 38 in VN."}, "notes": ["The spectrum is that of independent particles, without local fields or spin–orbit coupling. The free electrons' damping isn't calculated, but taken as 0.1 eV. The transitions between bands are smeared by 0.1 eV, and their lifetimes, which would smooth peaks and dips, are left out.", "A reflectance is a flat surface's at normal incidence, and the colour is that of its mirror reflection in daylight. They and ε are means over polarisations. The film is free-standing and has that mean ε, and the sunlight is AM1.5G. The sphere is far smaller than the wavelength, and a value for a range is a mean over photon energy.", "The lowest plasmon is taken as the first energy at which ε₁ rises through zero with an ε₂ under 2, or under 5 if that zero is sharp. The strongest peak of energy loss can lie far higher. Over 8 eV ε₁ often grazes zero, so the plasmon can be many eV wide, and another zero could have counted. Its energy hasn't been tested against measurement."], "values": {"unscreened_plasma_energy_of_free_electrons_eV": 5.66, "least_unscreened_plasma_energy_over_polarisations_eV": 4.87, "polarisation_of_plasmon_and_onset": "along c", "lowest_plasmon_eV": 18.53, "interband_onset_eV": null, "reflectance_percent": {"450 nm": 47, "550 nm": 47, "633 nm": 48, "650 nm": 49}, "permittivity_at_633_nm": {"ε1": 3.3, "ε2": 14}, "interband_ε2": {"0.5 eV": 26, "0.75 eV": 13, "1 eV": 16, "1.25 eV": 17, "1.5 eV": 14, "2 eV": 14, "3 eV": 12, "5 eV": 5.1}, "colour_CIELAB": {"L*": 74, "a*": 0, "b*": 0, "C*": 0}, "sunlight_absorbed_by_an_opaque_piece_percent": 44, "daylight_through_a_10_nm_film_percent": 29, "width_of_hyperbolic_range_eV": 0.0, "absorption_of_a_small_sphere_in_water_um2_per_um3": {"400 to 700 nm": 17, "700 to 1350 nm": 6.7}, "mean_interband_ε2_from_800_to_2500_nm": 16}, "structure": {"cell": {"a": 4.16, "b": 12.532, "c": 6.508}, "sites": [["Rh", "4k", 0, 0, 0.2375], ["Rh", "8n", 0, 0.3315, 0.2426], ["Ga", "2b", 0.5, 0, 0], ["Ga", "4i", 0, 0.1665, 0], ["Ga", "4j", 0, 0.1715, 0.5], ["Sn", "2c", 0.5, 0, 0.5]], "relaxed_in": "r²SCAN", "starting_structure": "a calculated one from the Alexandria database"}, "ground_state": {"method": "r²SCAN", "program": "dft", "energy_above_hull_meV_per_atom": 57, "magnetic_order": "none"}, "notes_on_the_results": {"notes": ["The free electrons' plasma energy is 5.66 eV (4.9 along a, 4.9 along b and 7.0 along c). The plasmon is given for light polarised along c, where the crystal conducts best. That polarisation's ε₁ first rises through zero at 2.34 eV, but with an ε₂ of 12 that is too damped to count as a plasmon. The lowest zero that is sharp, or has little loss, is the plasmon at 18.53 eV.", "Up to 8 eV, the mean ε₂ of the transitions between bands has local peaks of 18 at 1.2 eV and 12 at 6.8 eV. For light polarised along c, the ε₂ of the transitions between bands is already over 1 at 0.3 eV, the lowest energy that is looked at, so no onset is given. A clear window, in which it stays under 1 just above the plasmon, is looked for only where the plasmon lies under 5 eV.", "At 633 nm, by axis, ε is 6.8 + 16i along a, 6.8 + 17i along b and −3.8 + 9.5i along c. Depending on the polarisation, it reflects 46% along a, 46% along b and 52% along c, a contrast of 6 points.", "Between 0.5 and 5 eV, a small sphere of it in water absorbs with its most prominent peak at 3.80 eV, where its cross-section for each volume is 46 μm² per μm³ and ε is −0.21 + 7.2i for the polarisation that absorbs most. The sphere's plasmon needs ε₁ near −3.5 and a small ε₂.", "From 1.08 eV to 2.34 eV, ε₁ is negative for one polarisation and positive for another, and that is the widest of several such stretches. But to count as hyperbolic it has to be larger in size than ε₂ in both, and no such range is 0.05 eV wide. Within that stretch it comes nearest at 1.84 eV, where ε is 6.4 + 15i along a, 6.8 + 16i along b and −6.9 + 9.3i along c."]}, "run_times": {"this_property": ["r²SCAN single point with independent-particle optics (12 atoms, 384 k-points, 176 bands, k·p interpolation between the k-points): 3.0 min on 4 vCPUs (AMD EPYC)."]}}